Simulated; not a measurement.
{"material": "amorphous Si₅₆Al₄₄ oxide", "family": "silicate glasses and oxynitrides", "design": {"base": "Si", "second": "Al", "second_percent": 44, "third": null, "third_percent": 0, "fourth": null, "fourth_percent": 0, "nitrogen": 0}, "nominal_atomic_percent": {"Al": 15.83, "O": 64.03, "Si": 20.14}, "method": "One cell of this glass, which learned potentials quenched from the melt and DFT then relaxed. One cell's values scatter about the glass's. Springs kept the hot anions from pairing. So fast a quench leaves more disorder than a real glass has, and the composition may really crystallise or unmix. VASP then calculated the cells in r²SCAN+rVV10 at one k-point, without spin. A cell counts as relaxed if no force is over 0.15 eV/Å. A learned potential proposes how the ions follow a strain or a field, and directions in which it slides are pinned. That can leave one cell's modulus a fifth too high. The moduli are Voigt's averages, an upper bound. Neighbours are counted within 1.32 times the cation's usual distance to its three nearest anions, and their means are over the cations. The mean bond length averages each kind of bond's median. The formation energy is from the elements' crystals and molecules, whose runs had their own cutoff and k-meshes, with no correction. The electrons' responses are plain r²SCAN's. The spectrum is of independent electrons on a finer mesh, with the empty bands raised by HSE06's shift. Tauc's line is fitted where α is 30,000 to 200,000 per cm, and no gap is given where it ends well below the cells' lowest transitions. The index is at 633 nm, from ε∞ in a finite field, with that spectrum's dispersion.", "check_against_measurements": {"summary": "Against measurements on dense films and bulk glasses of oxides and oxynitrides, this method's mean error, and its root-mean-square error in a change, were: density 1% low and 5% (45 cases); Young's modulus 18% low and 21% (29 cases); index 1% high and 3% (34 cases); dielectric constant κ 3% low and 37% (76 cases); Tauc gap 13% low and 23% (31 cases, and 1 with no value). Over amorphous materials of all sorts, they were 1% high and 2% for 50 bond lengths, and 1% high and 13% for 53 coordination numbers. No formation energy or thermal conductivity was compared.", "properties": {"density": {"bar": "met", "least_change_taken_as_resolved": "12%"}, "Young's modulus": {"bar": "missed, with an error in a change of 21% (23% among films), against a bar of 11% and 64% for predicting no change", "least_change_taken_as_resolved": "26%"}, "refractive index": {"bar": "missed, with an error in a change of 4.1% among films, against a bar of 3.5% and 19% for predicting no change", "least_change_taken_as_resolved": "7%"}, "dielectric constant κ": {"bar": "missed, with an error in a change of 37% (45% among films), against a bar of 15% and 90% for predicting no change", "least_change_taken_as_resolved": "45%"}, "Tauc gap": {"bar": "missed, with an error in a change of 23%, against a bar of 9% and 39% for predicting no change", "least_change_taken_as_resolved": "26%"}, "mean bond length": {"bar": "missed, with an error in a change of 2.7% among films, against a bar of 2% and 22% for predicting no change", "least_change_taken_as_resolved": "4%"}, "mean coordination number": {"bar": "missed, with an error in a change of 13% (15% among films), against a bar of 10% and 69% for predicting no change", "least_change_taken_as_resolved": "17%"}}}, "atoms_in_the_cell": {"Al": 16, "O": 64, "Si": 20}, "density_g_per_cm3": 2.597, "youngs_modulus_gpa": 86.394, "mean_coordination": 4.167, "mean_bond_length_angstrom": 1.7, "formation_energy_ev_per_atom": -3.021, "bulk_modulus_gpa": 66.38, "shear_modulus_gpa": 33.667, "failures": [], "structure_from_the_learned_potential": {"cubic_cell_side_angstrom": 10.903, "positions_angstrom": {"Al": [[6.677, 2.649, 9.039], [4.135, 7.019, 5.511], [9.724, 4.159, 7.645], [1.072, 10.852, 0.744], [6.699, 0.915, 0.732], [7.913, 3.402, 5.182], [0.046, 3.254, 4.993], [7.091, 6.499, 4.912], [5.74, 1.646, 6.368], [3.478, 9.006, 7.626], [0.75, 0.368, 3.692], [1.396, 9.81, 5.985], [5.704, 4.208, 0.903], [2.22, 4.438, 6.588], [6.417, 7.694, 7.637], [9.216, 10.548, 1.648]], "O": [[3.322, 7.184, 0.692], [4.046, 4.562, 0.881], [9.336, 3.244, 6.132], [8.709, 9.986, 5.786], [2.253, 1.171, 1.067], [1.075, 0.452, 6.649], [2.281, 5.5, 2.525], [3.907, 3.967, 6.599], [6.737, 8.021, 4.268], [8.403, 5.459, 10.536], [2.632, 1.998, 8.144], [7.234, 0.937, 6.779], [4.014, 10.611, 8.086], [4.163, 7.725, 3.958], [5.662, 8.58, 2.0], [8.373, 1.201, 1.677], [9.975, 5.678, 6.793], [7.712, 2.26, 3.943], [4.352, 1.166, 5.525], [6.613, 5.534, 1.56], [2.919, 9.87, 0.358], [5.537, 5.803, 5.489], [9.074, 6.308, 2.182], [9.568, 7.656, 4.952], [3.14, 8.258, 9.177], [4.209, 4.256, 3.957], [6.596, 6.421, 8.801], [7.651, 7.717, 0.463], [2.006, 5.31, 8.059], [5.091, 10.144, 4.041], [0.441, 9.685, 9.119], [2.471, 0.171, 3.89], [0.781, 3.143, 6.84], [8.854, 3.792, 2.127], [5.298, 8.8, 10.492], [1.781, 3.877, 4.804], [0.139, 1.432, 8.851], [9.011, 10.76, 8.357], [10.26, 0.022, 10.89], [4.075, 1.321, 10.164], [10.86, 1.775, 4.152], [7.116, 1.408, 10.051], [5.071, 0.416, 1.337], [6.465, 2.721, 1.565], [7.474, 10.141, 0.747], [7.924, 3.97, 8.355], [3.163, 9.647, 5.819], [6.96, 9.317, 7.713], [2.724, 5.984, 5.306], [10.459, 4.677, 4.016], [1.7, 5.235, 10.785], [0.526, 7.016, 9.341], [7.938, 5.059, 4.311], [1.588, 8.499, 7.18], [8.927, 9.596, 3.116], [6.173, 4.096, 10.034], [0.151, 10.607, 2.174], [9.941, 8.186, 7.531], [7.71, 6.957, 6.526], [5.274, 2.09, 8.046], [0.194, 9.758, 4.692], [4.718, 7.823, 6.978], [6.217, 3.306, 5.751], [10.657, 4.427, 9.093]], "Si": [[1.149, 1.722, 7.597], [10.301, 0.039, 9.243], [4.914, 4.269, 5.43], [7.952, 10.441, 7.153], [3.962, 1.206, 8.582], [0.451, 8.253, 8.355], [5.423, 8.63, 3.564], [9.482, 9.269, 4.566], [7.305, 5.142, 9.399], [2.689, 4.94, 3.97], [3.688, 8.448, 10.645], [9.212, 5.01, 3.14], [3.789, 10.782, 4.757], [7.94, 6.234, 0.995], [3.666, 0.525, 0.605], [2.853, 5.617, 0.958], [6.518, 8.83, 0.685], [7.887, 2.544, 2.4], [1.004, 5.427, 9.313], [9.372, 7.095, 6.482]]}}, "structure_relaxed_by_dft": {"cubic_cell_side_angstrom": 10.885, "positions_angstrom": {"Al": [[6.674, 2.648, 9.023], [4.118, 7.02, 5.506], [9.722, 4.136, 7.629], [1.077, 10.827, 0.744], [6.696, 0.91, 0.721], [7.9, 3.382, 5.176], [0.049, 3.246, 4.988], [7.08, 6.485, 4.911], [5.731, 1.659, 6.359], [3.472, 9.001, 7.614], [0.741, 0.366, 3.68], [1.397, 9.795, 5.964], [5.692, 4.202, 0.901], [2.216, 4.433, 6.588], [6.404, 7.684, 7.627], [9.202, 10.519, 1.629]], "O": [[3.306, 7.177, 0.694], [4.036, 4.561, 0.877], [9.326, 3.226, 6.118], [8.689, 9.96, 5.764], [2.245, 1.178, 1.083], [1.079, 0.451, 6.64], [2.272, 5.502, 2.529], [3.9, 3.962, 6.599], [6.738, 8.002, 4.254], [8.398, 5.439, 10.519], [2.629, 2.008, 8.135], [7.228, 0.946, 6.75], [4.009, 10.6, 8.084], [4.16, 7.708, 3.948], [5.655, 8.564, 1.985], [8.364, 1.195, 1.668], [9.966, 5.659, 6.783], [7.677, 2.251, 3.935], [4.347, 1.178, 5.512], [6.606, 5.523, 1.563], [2.902, 9.862, 0.356], [5.523, 5.805, 5.485], [9.068, 6.303, 2.177], [9.557, 7.631, 4.936], [3.111, 8.249, 9.157], [4.208, 4.253, 3.951], [6.581, 6.416, 8.792], [7.638, 7.701, 0.44], [1.995, 5.301, 8.057], [5.09, 10.128, 4.033], [0.455, 9.671, 9.105], [2.461, 0.165, 3.885], [0.773, 3.147, 6.836], [8.85, 3.782, 2.133], [5.279, 8.788, 10.461], [1.783, 3.857, 4.802], [0.142, 1.432, 8.844], [9.006, 10.74, 8.327], [10.239, 0.004, 10.875], [4.066, 1.336, 10.162], [10.834, 1.773, 4.14], [7.11, 1.396, 10.019], [5.073, 0.412, 1.342], [6.458, 2.717, 1.55], [7.467, 10.122, 0.729], [7.909, 3.959, 8.332], [3.169, 9.634, 5.813], [6.941, 9.307, 7.69], [2.713, 5.974, 5.31], [10.454, 4.676, 4.019], [1.678, 5.224, 10.786], [0.511, 7.001, 9.337], [7.928, 5.047, 4.309], [1.588, 8.481, 7.158], [8.904, 9.568, 3.093], [6.166, 4.086, 10.022], [0.152, 10.579, 2.169], [9.926, 8.173, 7.517], [7.7, 6.946, 6.52], [5.269, 2.096, 8.035], [0.186, 9.75, 4.684], [4.71, 7.816, 6.972], [6.21, 3.312, 5.751], [10.63, 4.404, 9.092]], "Si": [[1.147, 1.723, 7.589], [10.286, 0.036, 9.23], [4.906, 4.269, 5.43], [7.94, 10.427, 7.13], [3.959, 1.217, 8.578], [0.459, 8.235, 8.342], [5.422, 8.614, 3.55], [9.464, 9.244, 4.545], [7.296, 5.133, 9.38], [2.681, 4.928, 3.968], [3.667, 8.438, 10.624], [9.207, 5.007, 3.139], [3.787, 10.771, 4.747], [7.933, 6.225, 0.991], [3.661, 0.536, 0.62], [2.839, 5.612, 0.963], [6.506, 8.816, 0.666], [7.875, 2.535, 2.393], [0.99, 5.412, 9.312], [9.362, 7.078, 6.471]]}}, "run_times": ["melt and quench on the learned potential PET-MAD-S 1.6 (with VASP's single points, to correct its pressure), 6 runs (100 to 103 atoms): 3,738 to 7,213 s each on 4 vCPUs (AMD EPYC, Intel Xeon).", "r²SCAN+rVV10 relaxation in VASP, 6 runs (100 to 103 atoms): 244 to 468 s each on 16 vCPUs (AMD EPYC).", "r²SCAN response to a field in VASP, 4 runs (100 to 103 atoms): 892 to 1,540 s each on 16 vCPUs (AMD EPYC).", "r²SCAN response to a field in VASP (again, by damped steps, as the Born charges had missed their sum rule), 4 runs (100 to 103 atoms): 1,380 to 2,627 s each on 16 vCPUs (AMD EPYC, Intel Xeon).", "r²SCAN+rVV10 force constants in VASP, 4 runs (100 to 103 atoms): 452 to 737 s each on 16 vCPUs (AMD EPYC).", "r²SCAN+rVV10 elastic constants in VASP, 6 runs (100 to 103 atoms): 549 to 1,084 s each on 16 vCPUs (AMD EPYC, Intel Xeon).", "HSE06 levels in VASP, 4 runs (100 to 103 atoms): 92 to 136 s each on 16 vCPUs (AMD EPYC, Intel Xeon).", "r²SCAN optical spectrum in VASP, 4 runs (100 to 103 atoms): 300 to 641 s each on 16 vCPUs (Intel Xeon)."]}